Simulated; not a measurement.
{"formula": "CaSiO3", "space_group": "C2/c", "property": "point defect", "of": {"defect": "La on Ca's site", "site": ["Ca", "8f", 0.0869, 0.2407, 0.499]}, "method": {"name": "r²SCAN supercell at one k-point, searched from several starting structures in PBEsol, corrected for its size, and set against HSE06's band edges", "program": "VASP 6.6.1, with our DFT code for the band edges and the permittivity, and pydefect 0.10.1 for the correction", "known_error": "Twenty donors' levels were 0.15 eV from measured ones on average, but the seven deeper than 0.1 eV were 0.4 off and the worst 1.4; formation energies were 0.5 eV off for Schottky and Frenkel pairs, nearly all in halides, and a like calculation of neutral oxygen vacancies was 0.8 eV off."}, "notes": ["Charges from +1 to −1 were calculated, in a supercell of 90 atoms whose images lie 10.5 Å apart. There, at one mean-value k-point, away from Γ, VASP relaxed twelve defect structures with PBEsol, and then, with r²SCAN, the best at each charge that the defect held. A relaxation stops, often at its first step in the second functional, once it is predicted to gain under 4 meV more in the first or 8 meV in the second, and that gain is counted. One that runs out of steps may have up to 50 meV left. The size correction (after Kumagai and Oba) uses a static permittivity of 7.6 to 10.4 by axis. Of two sites it is on the one that is lowest at a charge of +1, by 0.00 eV in PBEsol. Its other charges were started only there, and on another site its levels may differ.", "The remaining notes are on the crystal's structure and ground state.", "A real form can lie above another if it is made at high pressure or temperature. DFT can also misrank two forms, as r²SCAN puts rutile above anatase, and hcp Co above bcc.", "The gap in r²SCAN is typically 20 to 30% too narrow, by our tests."], "caution": "Some of these results are doubtful; see the notes after them.", "structure": {"cell": {"a": 11.806, "b": 6.846, "c": 10.513, "beta": 111.26}, "sites": [["Ca", "4c", 0.25, 0.25, 0], ["Ca", "8f", 0.0869, 0.2407, 0.499], ["Si", "4e", 0, 0.8407, 0.25], ["Si", "8f", 0.1281, 0.4528, 0.2447], ["O", "4e", 0, 0.3581, 0.25], ["O", "8f", 0.0499, 0.0558, 0.8948], ["O", "8f", 0.1116, 0.3061, 0.7477], ["O", "8f", 0.1277, 0.4043, 0.096], ["O", "8f", 0.2293, 0.3989, 0.3876]], "relaxed_in": "r²SCAN", "starting_structure": "a measured one from the Crystallography Open Database"}, "values": {"host_band_gap_eV": 6.54, "stable_charges": [1, 0], "further_charges_may_be_stable": true, "transition_levels": [{"charges": "+1/0", "above_valence_band_eV": null, "below_conduction_band_eV": null}], "formation_energy_with_fermi_level_at_valence_band_top_eV": {"+1": -4.09, "0": null, "-1": 7.82}, "formation_energy_with_fermi_level_in_mid_gap_eV": -0.82, "growth_for_these_energies": {"favours_the_defect": "most", "chemical_potentials_from_elements_at_0_K_eV": {"La": -3.32, "Ca": -2.69}, "in_equilibrium_with": ["elemental Si", "solid La₂Si₂O₇ from the Materials Project", "solid CaLa₄Si₃O₁₃ from the Materials Project"]}, "unpaired_electrons": {"+1": 0, "0": 1}}, "ground_state": {"method": "r²SCAN", "program": "our DFT code", "energy_above_hull_meV_per_atom": 17, "magnetic_order": "none"}, "notes_on_the_results": {"notes": ["Aligned by the mean electrostatic potential, HSE06's valence-band top lies 0.79 eV below r²SCAN's, and its conduction-band bottom 0.30 eV above r²SCAN's, whose gap is 5.45 eV with the supercell's settings. Unless it is said below, a deep level stays put while those edges move, so its depth changes by that edge's shift.", "It isn't known whether the defect can turn negative.", "At a charge of +1, it has 8 O at 2.29 to 2.62 Å, where Ca had 8 O at 2.27 to 2.61 Å. At a charge of 0 the defect has the localised electron. 99% of its orbital is on one La. The La's 8 bonds to O, of 2.29 to 2.62 Å, lengthen by between 0.06 and 0.16 Å.", "At a charge of −1 it or the atoms near it can rearrange, but the best such structure that was found misses being stable by 0.04 eV where it comes nearest: it has 6 O at 2.23 to 2.66 Å, where Ca had 8 O at 2.27 to 2.61 Å (of which 2 O are now 2.86 to 3.04 Å away), and lies 0.4 Å off the site, and one O atom has moved 0.7 Å off its site.", "The following capture's numbers are only for information, and aren't settled, since the energy of one of its two charges isn't. At a charge of 0 the defect can capture a hole from the valence-band top, which frees 5.34 eV. The atoms then move, by 2.4 amu^½ Å in mass-weighted distance, and give 1.25 eV to phonons, so the emission peaks at 4.09 eV. Of that relaxation, 0.48 eV is the correction for the cell's size, mostly for the ions' polarisation beyond it. The motion and its forces are only those within the cell. By the forces that set off that motion, the phonons' mean energy is 67 meV, and so the Huang–Rhys factor is 19. That makes the band 0.68 eV wide at half its height in the cold, and 0.74 eV at 300 K. The two states' parabolas cross 3.3 eV up, which is the classical barrier to capture without light. Any error in HSE06's gap passes into these energies.", "Where La has a partly filled d or f shell, its levels are less sure, since r²SCAN misplaces such a shell. At a charge of −1 the extra electrons spread widely from each of the search's usual starting structures that settled in PBEsol, whose conduction band lies too low. So four distorted starting structures were relaxed again at a k-point where that band lies 0.66 eV higher. The lowest structure that kept those electrons localised was relaxed in r²SCAN at the usual k-point, and kept them there too.", "At a charge of 0 the electron settles on La, whose empty 4f levels r²SCAN puts too low, so that charge's energy and levels aren't settled.", "These numbers aren't settled, and are only for information. With the Fermi level at the valence-band top, the formation energy came out at 1.24 eV at a charge of 0. A localised carrier's energy is from an orbital of the distorted cell without it, and moves with its band edge from r²SCAN to HSE06. Counted from the valence-band top, the runs put the level (+1/0) at 5.34 eV.", "O₂ is taken as no richer than at 1000 K and 1 bar, and all else is at 0 K. With the Fermi level less than 4.09 eV above the valence-band top its energy is below zero, so it would form until it had pushed the Fermi level back.", "Only the nearest neighbours are listed, so longer bonds may be left out. HSE06 often makes so wide a gap too narrow, by a few tenths of an eV or, in the widest, by over 2 eV, so levels may lie further from one edge or both than is given, and one just inside the true gap may be missed. The edges' error also passes into the formation energies of charged states, and of those with a shallow or localised carrier.", "The remaining notes are on the crystal's structure and ground state.", "The crystal lies 17 meV per atom above another structure of this formula, a measured one (COD 9005777) in space group P-1."]}, "run_times": {"this_property": ["Our DFT code, r²SCAN single point (30 atoms, 24 k-points): 11 s on 4 vCPUs (AMD EPYC).", "Our DFT code, HSE06 single point with band energies (30 atoms, 15 k-points, bands at 1 k-point): 64 s on 16 vCPUs (AMD EPYC).", "Our DFT code, r²SCAN single point with band energies (30 atoms, 63 k-points, bands at 4 k-points): 11 s on 16 vCPUs (AMD EPYC).", "Our DFT code, r²SCAN DFPT Γ-point phonons, permittivity and Born charges with their ground state (30 atoms, 24 k-points, further k-points of its own for the field's response): 6 s on one H100 GPU.", "pydefect, finite-size charge corrections, 16 runs: 2 to 3 s each on 4 vCPUs (AMD EPYC), summing to 39 s.", "Its runs, timed or not, include those on the perfect crystal, and any on an element, but not those behind its hull of competing phases."]}}